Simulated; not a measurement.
{"formula": "Cs2CdSn3Se8", "space_group": "P2_12_12_1", "property": "relaxed structure and ground state", "method": {"name": "BLYP", "program": "dft", "in_general": "The crystal is relaxed with density functional theory in a plane-wave PAW code, using BLYP, a GGA functional, with spin. DFT starts from a learned potential's guess (PET-MAD or PET-OMat) where that lies near the starting structure, and from the starting structure too where the guess goes far. A few collinear magnetic orders are tried wherever a moment survives, and the relaxation keeps the starting symmetry unless such an order lowers it. All this is at 0 K, for perfectly ordered crystals, without zero-point energy, spin–orbit coupling, a Hubbard U or long-range dispersion forces."}, "structure": {"cell": {"a": 8.367, "b": 14.899, "c": 19.755}, "sites": [["Cs", "4a", 0.1976, 0.2202, 0.1702], ["Cs", "4a", 0.2302, 0.8624, 0.0552], ["Cd", "4a", 0.0175, 1.0138, 0.3468], ["Sn", "4a", 0.0177, 0.4674, 0.646], ["Sn", "4a", 0.2182, 0.4477, 0.9838], ["Sn", "4a", 0.2474, 0.4616, 0.3192], ["Se", "4a", 0.0011, 0.0742, 0.9621], ["Se", "4a", -0.008, 0.0874, 0.7543], ["Se", "4a", 0.0235, 0.916, 0.2279], ["Se", "4a", 0.0211, 0.8912, 0.45], ["Se", "4a", 0.233, 0.6311, 0.1516], ["Se", "4a", 0.2032, 0.6152, 0.9384], ["Se", "4a", 0.233, 0.8683, 0.8546], ["Se", "4a", 0.2659, 0.6284, 0.3633]], "relaxed_in": "BLYP", "starting_structure": "a measured one from the Crystallography Open Database", "before_relaxation": {"space_group": "P2_12_12_1", "cell": {"a": 7.934, "b": 12.734, "c": 18.539}, "sites": [["Cs", "4a", 0.2448, 0.1832, 0.1571], ["Cs", "4a", 0.2498, 0.8736, 0.0512], ["Cd", "4a", 0.0209, 0.9972, 0.3468], ["Sn", "4a", 0.01, 0.4796, 0.6529], ["Sn", "4a", 0.2336, 0.427, 0.9847], ["Sn", "4a", 0.2373, 0.4468, 0.3217], ["Se", "4a", 0.0069, 0.115, 0.9499], ["Se", "4a", 0.0128, 0.1049, 0.7381], ["Se", "4a", 0.0255, 0.8781, 0.2302], ["Se", "4a", 0.0344, 0.8698, 0.4599], ["Se", "4a", 0.2333, 0.6292, 0.1587], ["Se", "4a", 0.2357, 0.6217, 0.9516], ["Se", "4a", 0.2375, 0.8613, 0.8516], ["Se", "4a", 0.241, 0.6423, 0.3559]]}}, "values": {"volume_Å3_per_atom": 43.97, "density_g_per_cm3": 3.68, "formation_energy_eV_per_atom": -0.688, "band_gap_eV": 1.26, "least_direct_gap_eV": 1.26, "magnetic_order": "none"}, "measured": ["The calculation began from the structure of COD 4001813 (Morris et al., Chemistry of Materials, 2013, doi:10.1021/cm401817r)."], "notes_on_the_results": {"notes": ["Relaxed Cs₂CdSn₃Se₈: space group P2_12_12_1, 56 atoms in the primitive cell, 43.97 Å³ per atom, 3.68 g/cm³", "Neighbours: Cs1 has 5 Se at 3.92 to 4.17 Å [2 more Se at 4.74 to 4.76 Å]. Cs2 has 9 Se at 3.91 to 4.71 Å. Cd has 4 Se (2 at 2.73, 1 at 2.74 and 1 at 2.77 Å) [CdSe₄ tetrahedron, angles 100 to 115°]. Sn1, Sn2 and Sn3 have 4 Se at 2.54 to 2.67 Å [SnSe₄ tetrahedron, angles 96 to 118°]. Se1 and Se8 have 2 Sn at 2.62 to 2.67 Å (84 to 101° apart) and 1 Cs at 4.13 to 4.17 Å. Se2 has 2 Sn at 2.61 and 2.66 Å (101° apart) and 2 Cs at 4.06 and 4.63 Å. Se3 and Se7 have 1 Sn at 2.54 to 2.57 Å, 1 Cd at 2.73 to 2.77 Å (Sn–Se–Cd 99 to 105°) and 2 Cs at 3.91 to 4.00 Å. Se4 and Se5 have 1 Sn at 2.54 to 2.55 Å, 1 Cd at 2.73 to 2.74 Å (Sn–Se–Cd 99 to 105°) and 1 Cs at 3.93 to 3.94 Å. Se6 has 2 Sn at 2.65 Å (84° apart) and 3 Cs (1 at 3.97, 1 at 4.35 and 1 at 4.42 Å). The shortest Sn–Sn distance is 3.53 Å.", "DFT ends in this structure from a learned potential's guess, which lay near the starting structure.", "Formation energy: −0.688 eV per atom, from bcc Cs (space group Im-3m), hcp Cd (space group P6_3/mmc), grey Sn (space group Fd-3m) and trigonal Se (space group P3_121).", "Magnetism: no moments survive from a start with parallel spins.", "Band gap (BLYP): 1.26 eV, direct, at Γ."]}, "run_times": {"this_calculation": ["The learned potential PET-MAD, first guess at the structure, which DFT may not use (56 atoms): 19 s on 4 vCPUs (AMD EPYC).", "BLYP single point (56 atoms, 6 k-points, spin-polarised): 2.5 min on 16 vCPUs (Intel Xeon).", "BLYP relaxation, 3 runs (56 atoms): from 74 s (24 k-points, 2 steps) to 5.5 min (6 k-points, 13 steps) on 16 vCPUs, summing to 8.2 min.", "BLYP single point with band energies, 2 runs (56 atoms, 4 k-points): 88 s (bands at 8 k-points) and 12 min (bands at 68 k-points) on 16 vCPUs.", "Together these used 6.5 vCPU-hours."]}}